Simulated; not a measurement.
{"formula": "C19H15NO3S", "space_group": "P-1", "property": "electric field gradients and quadrupole couplings", "method": {"name": "r²SCAN+rVV10", "program": "dft", "known_error": "In our tests on 74 crystals, 83 quadrupole couplings of various elements lay typically 10% from the measured ones, and within 25% four times in five, though small ones can be far off."}, "notes": ["The gradients are for atoms at rest. Vzz is the tensor's principal value of largest size. A coupling is the size of eQVzz/h, for the isotope's tabulated quadrupole moment Q (Stone, IAEA, INDC(NDS)-0833, 2021). A site's number counts its element's sites in the structure's order.", "Our tests had no ²H, and no ¹⁴N in a molecule. Where water or a CH₃, NH₃ or NH₄ group turns, a measured coupling is an average, and can be far smaller."], "caution": "Some of these results are doubtful; see the notes after them.", "values": {"sites": {"C1": {"Vzz_1e21_V_per_m2": 2.83, "asymmetry": 0.24}, "C2": {"Vzz_1e21_V_per_m2": 3.53, "asymmetry": 0.14}, "C3": {"Vzz_1e21_V_per_m2": 3.01, "asymmetry": 0.3}, "C4": {"Vzz_1e21_V_per_m2": 2.18, "asymmetry": 0.56}, "C5": {"Vzz_1e21_V_per_m2": 0.66, "asymmetry": 0.42}, "C6": {"Vzz_1e21_V_per_m2": 2.79, "asymmetry": 0.1}, "C7": {"Vzz_1e21_V_per_m2": -1.13, "asymmetry": 0.58}, "C8": {"Vzz_1e21_V_per_m2": 2.1, "asymmetry": 0.17}, "C9": {"Vzz_1e21_V_per_m2": 4.88, "asymmetry": 0.1}, "C10": {"Vzz_1e21_V_per_m2": 2.46, "asymmetry": 0.03}, "C11": {"Vzz_1e21_V_per_m2": 3.28, "asymmetry": 0.27}, "C12": {"Vzz_1e21_V_per_m2": -1.52, "asymmetry": 0.54}, "C13": {"Vzz_1e21_V_per_m2": 2.69, "asymmetry": 0.06}, "C14": {"Vzz_1e21_V_per_m2": -2.96, "asymmetry": 0.88}, "C15": {"Vzz_1e21_V_per_m2": -2.17, "asymmetry": 0.2}, "C16": {"Vzz_1e21_V_per_m2": 2.24, "asymmetry": 0.34}, "C17": {"Vzz_1e21_V_per_m2": 2.79, "asymmetry": 0.19}, "C18": {"Vzz_1e21_V_per_m2": 3.97, "asymmetry": 0.31}, "C19": {"Vzz_1e21_V_per_m2": 3.77, "asymmetry": 0.07}, "H1": {"Vzz_1e21_V_per_m2": 2.91, "asymmetry": 0.07, "isotope": "2H", "quadrupole_coupling_size_MHz": 0.201, "highest_NQR_line_MHz": 0.154}, "H2": {"Vzz_1e21_V_per_m2": 2.82, "asymmetry": 0.06, "isotope": "2H", "quadrupole_coupling_size_MHz": 0.195, "highest_NQR_line_MHz": 0.149}, "H3": {"Vzz_1e21_V_per_m2": 2.8, "asymmetry": 0.03, "isotope": "2H", "quadrupole_coupling_size_MHz": 0.193, "highest_NQR_line_MHz": 0.147}, "H4": {"Vzz_1e21_V_per_m2": 2.91, "asymmetry": 0.08, "isotope": "2H", "quadrupole_coupling_size_MHz": 0.201, "highest_NQR_line_MHz": 0.155}, "H5": {"Vzz_1e21_V_per_m2": 2.62, "asymmetry": 0.08, "isotope": "2H", "quadrupole_coupling_size_MHz": 0.181, "highest_NQR_line_MHz": 0.14}, "H6": {"Vzz_1e21_V_per_m2": 2.87, "asymmetry": 0.04, "isotope": "2H", "quadrupole_coupling_size_MHz": 0.198, "highest_NQR_line_MHz": 0.151}, "H7": {"Vzz_1e21_V_per_m2": 2.91, "asymmetry": 0.07, "isotope": "2H", "quadrupole_coupling_size_MHz": 0.201, "highest_NQR_line_MHz": 0.154}, "H8": {"Vzz_1e21_V_per_m2": 2.79, "asymmetry": 0.04, "isotope": "2H", "quadrupole_coupling_size_MHz": 0.193, "highest_NQR_line_MHz": 0.147}, "H9": {"Vzz_1e21_V_per_m2": 2.84, "asymmetry": 0.03, "isotope": "2H", "quadrupole_coupling_size_MHz": 0.196, "highest_NQR_line_MHz": 0.149}, "H10": {"Vzz_1e21_V_per_m2": 2.71, "asymmetry": 0.09, "isotope": "2H", "quadrupole_coupling_size_MHz": 0.187, "highest_NQR_line_MHz": 0.144}, "H11": {"Vzz_1e21_V_per_m2": 2.81, "asymmetry": 0.02, "isotope": "2H", "quadrupole_coupling_size_MHz": 0.194, "highest_NQR_line_MHz": 0.147}, "H12": {"Vzz_1e21_V_per_m2": 2.92, "asymmetry": 0.07, "isotope": "2H", "quadrupole_coupling_size_MHz": 0.202, "highest_NQR_line_MHz": 0.155}, "H13": {"Vzz_1e21_V_per_m2": 2.79, "asymmetry": 0.03, "isotope": "2H", "quadrupole_coupling_size_MHz": 0.192, "highest_NQR_line_MHz": 0.146}, "H14": {"Vzz_1e21_V_per_m2": 2.86, "asymmetry": 0.12, "isotope": "2H", "quadrupole_coupling_size_MHz": 0.197, "highest_NQR_line_MHz": 0.154}, "H15": {"Vzz_1e21_V_per_m2": 2.76, "asymmetry": 0.04, "isotope": "2H", "quadrupole_coupling_size_MHz": 0.19, "highest_NQR_line_MHz": 0.145}, "O1": {"Vzz_1e21_V_per_m2": 15.5, "asymmetry": 0.36, "isotope": "17O", "quadrupole_coupling_size_MHz": 9.59, "highest_NQR_line_MHz": 2.81}, "O2": {"Vzz_1e21_V_per_m2": -14.6, "asymmetry": 0.07, "isotope": "17O", "quadrupole_coupling_size_MHz": 9.05, "highest_NQR_line_MHz": 2.71}, "O3": {"Vzz_1e21_V_per_m2": -16.8, "asymmetry": 0.1, "isotope": "17O", "quadrupole_coupling_size_MHz": 10.4, "highest_NQR_line_MHz": 3.12}, "N": {"Vzz_1e21_V_per_m2": -3.63, "asymmetry": 0.73, "Vzz_axis": "at 90° to the line to its nearest atom, an H", "isotope": "14N", "quadrupole_coupling_size_MHz": 1.79, "highest_NQR_line_MHz": 1.67}, "S": {"Vzz_1e21_V_per_m2": -28.7, "asymmetry": 0.59, "isotope": "33S", "quadrupole_coupling_size_MHz": 48.2, "highest_NQR_line_MHz": 25.5}}}, "structure": {"cell": {"a": 7.465, "b": 7.887, "c": 12.569, "alpha": 86.8, "beta": 84.09, "gamma": 83.73}, "sites": [["C", "2i", 0.0805, 0.1999, 0.1027], ["C", "2i", 0.1148, 0.3425, 0.1562], ["C", "2i", 0.126, 0.1893, 0.9946], ["C", "2i", 0.1945, 0.4771, 0.1019], ["C", "2i", 0.1899, 0.9117, 0.6265], ["C", "2i", 0.2073, 0.3232, 0.9357], ["C", "2i", 0.2098, 0.6813, 0.2597], ["C", "2i", 0.2346, 0.6271, 0.1527], ["C", "2i", 0.2323, 0.0162, 0.5248], ["C", "2i", 0.2429, 0.4687, 0.9892], ["C", "2i", 0.2521, 0.3158, 0.8242], ["C", "2i", 0.2834, 0.8392, 0.2577], ["C", "2i", 0.2947, 0.4932, 0.4428], ["C", "2i", 0.2976, 0.9599, 0.3402], ["C", "2i", 0.32, 0.7548, 0.0913], ["C", "2i", 0.3257, 0.6008, 0.9275], ["C", "2i", 0.3315, 0.4458, 0.7662], ["C", "2i", 0.3649, 0.7553, 0.977], ["C", "2i", 0.3704, 0.5874, 0.8183], ["H", "2i", 0.0176, 0.0978, 0.1484], ["H", "2i", 0.0785, 0.3482, 0.2414], ["H", "2i", 0.0609, 0.8585, 0.6265], ["H", "2i", 0.1028, 0.0787, 0.9527], ["H", "2i", 0.1284, 0.1225, 0.5128], ["H", "2i", 0.183, 0.9908, 0.6955], ["H", "2i", 0.2233, 0.2039, 0.7851], ["H", "2i", 0.2374, 0.4308, 0.5161], ["H", "2i", 0.2959, 0.8071, 0.6359], ["H", "2i", 0.3628, 0.0677, 0.5224], ["H", "2i", 0.3678, 0.5974, 0.4629], ["H", "2i", 0.3659, 0.4375, 0.6807], ["H", "2i", 0.3815, 0.3991, 0.3956], ["H", "2i", 0.416, 0.9834, 0.1307], ["H", "2i", 0.4375, 0.6899, 0.7755], ["O", "2i", 0.2384, 0.9014, 0.4382], ["O", "2i", 0.356, 0.0977, 0.3216], ["O", "2i", 0.4262, 0.8772, 0.9246], ["N", "2i", 0.3486, 0.8792, 0.1556], ["S", "2i", 0.103, 0.5763, 0.3714]], "relaxed_in": "r²SCAN+rVV10", "starting_structure": "a measured one from the Crystallography Open Database"}, "ground_state": {"method": "r²SCAN+rVV10", "program": "dft", "energy_above_hull_meV_per_atom": 182, "magnetic_order": "none"}, "notes_on_the_results": {"notes": ["By Löwdin's projections, N's p orbital along the axis of Vzz holds 1.45 electrons, and the two across it 1.25 each on average. These counts move charge from anions to cations, so they compare only between sites with like neighbours, and to about 0.03 electron. In our tests such counts followed large changes of a gradient, but not always those of about 10%.", "Where the asymmetry is near 1, Vzz's sign and axis say little.", "The remaining notes are on the crystal's structure and ground state.", "In our tests on crystals of molecules, so narrow a gap in r²SCAN+rVV10 was typically 25 to 40% narrower than HSE06's, which may itself be too narrow."]}, "run_times": {"this_property": ["r²SCAN+rVV10 single point with electric field gradients (78 atoms, 60 k-points): 26 s on 16 vCPUs (AMD EPYC).", "r²SCAN+rVV10 single point (78 atoms, 60 k-points): 63 s on 16 vCPUs (Intel Xeon).", "Together these used 24 vCPU-minutes."]}}